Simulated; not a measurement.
{"formula": "RbKWS4", "space_group": "P2_1/m", "property": "orbital make-up of the electronic states", "method": {"name": "r²SCAN+rVV10, with Löwdin's projections of the states", "program": "our DFT code", "known_error": "In our tests on 61 crystals, our DFT code and VASP agreed within 0.05 eV on a centre and 1 point on a share nine times in ten, but another choice of orbitals often changes a share by 10 to 60% of itself, and typically moves a centre by 0.1 eV, or by 0.3 for an early metal's d and 0.7 for a metal's p."}, "notes": ["Our DFT code projects the states on free atoms' orbitals, made orthogonal by Löwdin's method, and our own script averages over energy, so counts and shares are approximate.", "A shell's centre is the mean energy of the middle 80% of its filled states, over all its element's atoms, and its marks are the means around their 10% and 90% points. Its count includes its share of the bonds, so a formally empty shell has one too.", "Energies are from the valence-band top, and states are counted down to −17 eV. A shell may have gaps between its marks, so its centre is a mean and needn't be a level. Weight in a distant band can pull a mark far out, and the centre too.", "The shares of the highest filled and the lowest empty state are means over any states that are degenerate with them. Those within 0.3 eV can differ, since a flatter band nearby can outweigh that state.", "The rest of the states lies in shells that aren't named, such as most elements' outer s, or in no orbital, as between the atoms. Most metals' empty p shells aren't projected on, so their neighbours' counts and shares take in part of that weight.", "These states are calculated without spin–orbit coupling, which would split Rb 4p and W 5d.", "The remaining notes are on the crystal's structure and ground state.", "The gap in r²SCAN+rVV10 is typically 20 to 30% too narrow, by our tests."], "values": {"filled_shells": {"Rb 4p": {"electrons_per_atom": 6.0, "centre_eV": -9.95, "lower_mark_eV": -10.0, "upper_mark_eV": -9.9}, "K 3p": {"electrons_per_atom": 6.0, "centre_eV": -12.78, "lower_mark_eV": -12.9, "upper_mark_eV": -12.3}, "W 5d": {"electrons_per_atom": 4.6, "centre_eV": null, "lower_mark_eV": null, "upper_mark_eV": -2.5}, "S 3p": {"electrons_per_atom": 4.7, "centre_eV": -1.88, "lower_mark_eV": -3.4, "upper_mark_eV": -0.4}}, "shares_within_0.3_eV_of_the_valence_band_top_percent": {"S 3p": 98, "W 5d": 1, "the rest": 2}, "shares_within_0.3_eV_of_the_conduction_band_bottom_percent": {"W 5d": 53, "S 3p": 37, "the rest": 10}, "shares_of_the_highest_filled_state_percent": {"S 3p": 99, "the rest": 1}, "shares_of_the_lowest_empty_state_percent": {"W 5d": 55, "S 3p": 34, "the rest": 11}}, "structure": {"cell": {"a": 6.486, "b": 6.897, "c": 9.627, "beta": 111.09}, "sites": [["Rb", "2e", 0.1298, 0.25, 0.392], ["K", "2e", 0.3007, 0.25, 0.9882], ["W", "2e", 0.6687, 0.25, 0.7758], ["S", "2e", 0.8266, 0.25, 0.0211], ["S", "2e", 0.9178, 0.25, 0.6706], ["S", "4f", 0.4574, -0.0053, 0.7055]], "relaxed_in": "r²SCAN+rVV10", "starting_structure": "a calculated one from the Alexandria database"}, "ground_state": {"method": "r²SCAN+rVV10", "program": "our DFT code", "energy_above_hull_meV_per_atom": 1, "magnetic_order": "none"}, "notes_on_the_results": {"notes": ["Part of W 5d lies far down, among the s bands, which pull its lower mark down to −8.3 eV, and can pull its centre too, which comes out at −3.15 eV, so neither is given as a value.", "The highest energy at which Rb 4p holds most of the states is −9.86 eV, and the next band begins 6.10 eV above that. The highest energy at which K 3p holds most of the states is −12.66 eV, and the next band begins 0.15 eV above that."]}, "run_times": {"this_property": ["Our DFT code, r²SCAN+rVV10 single point with density of states (14 atoms, 48 k-points, 504-point k-mesh for the density of states): 62 s on 16 vCPUs (Intel Xeon)."]}}